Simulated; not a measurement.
{"formula": "Tl2AgBiF6", "space_group": "C2/m", "property": "relaxed structure and formation energy", "method": {"name": "r²SCAN", "program": "dft", "known_error": "On oxides and halides in our tests, it missed measured formation enthalpies by 0.07 eV per atom and volumes by 1% on average. Its competing phases and elements may have used any of our builds. Put on one zero, their energies agreed within 0.13 meV per atom in nine of ten, but about one magnetic run in fifty ended in another state."}, "notes": ["A learned potential took the relaxation's first steps, and DFT finished it. No distortion of lower symmetry was looked for, except any that an order of spins or orbitals brings, so the crystal may be unstable against one.", "The values with spin–orbit coupling rest on a further run, with no atom moved. All the others leave it out. In our tests on four compounds of Pb, formation energies lay 0.12 eV per atom below measured enthalpies on average without the coupling, and 0.03 below with it.", "The hull is built from a list of measured and predicted phases of these elements, in the same method. Most of those were relaxed by a learned potential and then loosely by DFT, which in a few left the potential's cell as it was.", "In our tests the cohesive energies of 22 transition metals missed by 0.4 eV per atom on average, and a compound carries its elements' errors in proportion.", "Without spin–orbit coupling, which lowers free atoms of Tl, Pb, Bi and Po, the cohesive energy is too high.", "A label such as F1 counts that element's sites, in the structure's order.", "The formation energy is relative to hcp Tl, fcc Ag, rhombohedral Bi and F₂ molecules.", "Our list of phases has no other structure of this formula, so none was compared.", "r²SCAN puts Cu's and Ag's filled d levels too high, so such a compound's gap is typically 1 to 2 eV too narrow, and can close.", "With spin–orbit coupling a gap in r²SCAN is usually too narrow, so it needn't be nearer the real one than the gap without."], "values": {"formation_energy_eV_per_atom": -1.998, "energy_above_hull_meV_per_atom": 61, "cohesive_energy_eV_per_atom": 3.46, "band_gap_eV": 2.58, "gap_is_direct": false, "least_direct_gap_eV": 2.7, "density_g_per_cm3": 7.39, "volume_Å3_per_atom": 18.87, "magnetic_order": "none", "formation_energy_with_spin_orbit_eV_per_atom": -1.9, "band_gap_with_spin_orbit_eV": 2.36, "least_direct_gap_with_spin_orbit_eV": 2.47, "dimensions_of_bonding": 3, "is_polar": false, "nearest_neighbours_Å": {"Bi–F": 2.26, "Ag–F": 2.41, "Tl–F": 2.74}, "neighbours": {"Tl": "7 F (5 at 2.74 to 2.83 and 2 at 3.23 Å) [4 more F at 3.66 to 3.69 Å]", "Ag": "6 F (2 at 2.41 and 4 at 2.46 Å) [AgF₆ octahedron, angles 79 to 101°]", "Bi": "6 F (2 at 2.26 and 4 at 2.27 Å) [BiF₆ octahedron]", "F1": "1 Bi at 2.26 Å, 1 Ag at 2.41 Å (Bi–F–Ag 147°) and 3 Tl (1 at 2.82 and 2 at 3.23 Å)", "F2": "1 Bi at 2.27 Å, 1 Ag at 2.46 Å and 2 Tl at 2.74 and 2.83 Å"}, "shortest_distances_of_other_pairs_Å": {"Tl–Ag": 3.8, "Tl–Bi": 3.9}, "lowest_mixture_of_other_formulas": [{"formula": "TlBiF4", "space_group": "P2_1/c", "share_of_atoms": 0.6, "formation_energy_eV_per_atom": -2.395, "structure_is_by_analogy": true}, {"formula": "Tl3F5", "space_group": "Pnma", "share_of_atoms": 0.2, "formation_energy_eV_per_atom": -2.007, "structure_is_from": "Alexandria"}, {"formula": "Ag2F", "space_group": "P-3m1", "share_of_atoms": 0.15, "formation_energy_eV_per_atom": -0.847, "structure_is_from": "the Materials Project"}, {"formula": "TlF", "space_group": "Pbcm", "share_of_atoms": 0.05, "formation_energy_eV_per_atom": -1.882, "structure_is_from": "the Materials Project"}], "energy_above_that_mixture_meV_per_atom": 61}, "structure": {"cell": {"a": 11.284, "b": 6.268, "c": 6.726, "beta": 127.49}, "sites": [["Tl", "4i", 0.2593, 0, 0.7423], ["Ag", "2a", 0, 0, 0], ["Bi", "2d", 0, 0.5, 0.5], ["F", "4i", 0.2575, 0, 0.1596], ["F", "8j", 0.0618, 0.2498, 0.3331]], "relaxed_in": "r²SCAN", "before_relaxation": {"source": "a calculated one from the Alexandria database", "space_group": "C2/m", "cell": {"a": 11.306, "b": 6.541, "c": 6.653, "beta": 125.28}, "sites": [["Tl", "4i", 0.2485, 0, 0.7314], ["Ag", "2a", 0, 0, 0], ["Bi", "2d", 0, 0.5, 0.5], ["F", "4i", 0.2635, 0, 0.167], ["F", "8j", 0.059, 0.2556, 0.3252]]}}, "notes_on_the_results": {"notes": ["Through its 7 F, Tl shares edges with 4 Tl, 3 Ag and 3 Bi, and corners with 2 Tl, 1 Ag and 1 Bi. Through its 6 F, Ag shares edges with 6 Tl, and corners with 2 Tl and 6 Bi. Through its 6 F, Bi shares edges with 6 Tl, and corners with 2 Tl and 6 Ag.", "No moments survive from a start with parallel spins.", "The band gap is indirect, from the zone-boundary point k = (1, 0, 0) to a point near k = (0, 0.72, 0). At their nearest, the two edges' k-points lie 0.28 Å⁻¹ apart. The least direct gap lies at a point near k = (0.91, 0.2, 0.08). Here k is in the reciprocal axes of the conventional cell."]}, "run_times": {"relaxation_and_ground_state": ["The learned potential PET-MAD, first guess at the structure, which DFT may not use (10 atoms): 14 s on 4 vCPUs (AMD EPYC).", "r²SCAN single point, 2 runs (10 atoms): 9 s (36 k-points) and 18 s (48 k-points, spin-polarised) on 4 vCPUs (Intel Xeon).", "r²SCAN relaxation (10 atoms, 48 k-points, 8 steps): 29 s on 4 vCPUs (Intel Xeon).", "r²SCAN relaxation (10 atoms, 192 k-points, 2 steps): 4 s on 16 vCPUs (AMD EPYC).", "r²SCAN single point with band energies, 3 runs (10 atoms, 48 k-points): from 10 s (bands at 17 k-points) to 21 s (bands at 104 k-points) on 4 vCPUs (Intel Xeon), summing to 47 s.", "r²SCAN+SOC single point with band energies, 2 runs (10 atoms, 36 k-points): 8 s (bands at 13 k-points) and 19 s (with a search for the band edges over many further k-points) on 16 vCPUs (Intel Xeon).", "Together these used 16 vCPU-minutes."]}}